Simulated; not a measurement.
{"formula": "Sr2Zn3Al5", "space_group": "Ibam", "property": "plasma frequency and Fermi velocity", "method": {"name": "r²SCAN", "program": "The DFT code and BoltzTraP2 26.3.1", "known_error": "In our tests on 28 metals, its plasma frequencies missed the measured ones by 13% in the median and were mostly too high, most of all in the magnets Fe and FeSn, at 1.7 and 2.6 times the measured."}, "notes": ["The sums over the Fermi surface are at 300 K, without spin–orbit coupling. The plasma frequency is Drude's, unscreened. All electrons are taken to have one mean free path λ, which isn't calculated. Correlations that make electrons heavier are left out."], "caution": "Some of these results are doubtful; see the notes after them.", "values": {"plasma_frequency_eV": 4.99, "rms_fermi_velocity_1e5_m_per_s": 7.85, "resistivity_times_mean_free_path_1e-16_ohm_m2": 16.3, "lowest_plasma_frequency_eV": 4.83, "highest_plasma_frequency_eV": 5.22, "resistivity_times_mean_free_path_along_best_axis_1e-16_ohm_m2": 15.5, "resistivity_times_mean_free_path_along_worst_axis_1e-16_ohm_m2": 16.8}, "structure": {"cell": {"a": 11.264, "b": 12.185, "c": 6.072}, "sites": [["Sr", "8j", 0.248, 0.126, 0], ["Zn", "4a", 0, 0, 0.25], ["Zn", "8j", 0.1378, 0.378, 0], ["Al", "4b", 0.5, 0, 0.25], ["Al", "8g", 0, 0.2566, 0.25], ["Al", "8j", 0.1334, 0.8769, 0]], "relaxed_in": "r²SCAN", "starting_structure": "a calculated one from the Alexandria database"}, "ground_state": {"method": "r²SCAN", "program": "dft", "energy_above_hull_meV_per_atom": 17, "magnetic_order": "none"}, "notes_on_the_results": {"notes": ["The plasma frequency is 5.22 eV along b, 4.92 along c and 4.83 along a, with a root mean square of 4.99. On their own k-mesh, these sums have 0.32 states per eV and atom at the Fermi level.", "The resistivity times λ is 15.5 × 10⁻¹⁶ Ω m² along b, 16.5 along c and 16.8 along a, with a harmonic mean of 16.3.", "A check of the slopes at some points suggests that the interpolation makes the plasma frequency about 5% too low."]}, "run_times": {"this_property": ["r²SCAN single point with band energies, 3 runs (20 atoms, 144 k-points): from 15 s (bands at 38 k-points) to 41 s (bands at 320 k-points) on 16 vCPUs (AMD EPYC), summing to 74 s.", "BoltzTraP2, band interpolation and Boltzmann transport, 5 runs (20 atoms, 8 bands): from 4 s (38 irreducible k-points) to 17 s (1,619 irreducible k-points) on 4 vCPUs (AMD EPYC), summing to 43 s.", "BoltzTraP2, band interpolation and Boltzmann transport, 2 runs (20 atoms, 8 bands): 97 s (4,508 irreducible k-points) and 13 min (13,200 irreducible k-points) on 32 vCPUs.", "r²SCAN single point with band energies, 19 runs (20 atoms, 144 k-points): from 31 s (bands at 231 k-points) to 3.1 min (bands at 1,650 k-points) on 16 vCPUs, summing to 25 min.", "Together these used 15 vCPU-hours."]}}